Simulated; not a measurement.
{"formula": "Sr(BrO3)2·H2O", "space_group": "C2/c", "property": "band gap", "method": {"name": "HSE06, without phonons or spin–orbit coupling, but for the values that name the coupling", "program": "dft"}, "notes": ["HSE06's band edges were sought on its k-mesh, at points where the ground state's bands lie at or near their edges, and where its own levels pointed to a narrower gap. So a place that symmetry doesn't fix is usually taken from those bands, and is only rough.", "Coordinates of k are in the reciprocal axes of the conventional cell."], "values": {"band_gap_eV": 5.94, "gap_type": "indirect", "valence_top_at": "near k = (0, 0.6, 0)", "conduction_bottom_at": "zone-boundary point k = (0.5, 0.5, 0)", "least_direct_gap_eV": 6.0, "least_direct_gap_at": "zone-boundary point k = (0.5, 0.5, 0)", "band_gap_with_spin_orbit_eV": 5.92}, "structure": {"cell": {"a": 12.748, "b": 7.612, "c": 8.877, "beta": 132.76}, "sites": [["Sr", "4e", 0, 0.1512, 0.25], ["H", "8f", 0.0331, 0.2511, 0.8645], ["Br", "8f", 0.1931, 0.4748, 0.6978], ["O", "4e", 0, 0.8224, 0.25], ["O", "8f", 0.0953, 0.3407, 0.1051], ["O", "8f", 0.1415, 0.0456, 0.6217], ["O", "8f", 0.1893, 0.4121, 0.5143]], "relaxed_in": "r²SCAN", "starting_structure": "a calculated one from the Materials Project"}, "ground_state": {"method": "r²SCAN", "program": "dft", "energy_above_hull_meV_per_atom": 89, "band_gap_eV": 4.74, "magnetic_order": "none"}, "notes_on_the_results": {"notes": ["The gap with spin–orbit coupling is HSE06's, less the 0.02 eV that the coupling takes from the gap in r²SCAN on this structure."], "on_the_method": {"known_error": "In our tests on crystals other than halides to which it gave 4 to 6 eV, HSE06 missed 14 measured band gaps by 0.4 eV on average, nearly always too narrow, and 28 edges of absorption by as much, either way."}}, "run_times": {"this_property": ["HSE06 single point with band energies (24 atoms, 18 k-points, bands at 7 k-points): 27 s on 16 vCPUs (AMD EPYC).", "r²SCAN+SOC single point with band energies (24 atoms, 3×3×3 k-mesh, with a search for the band edges over many further k-points): 17 s on 16 vCPUs (AMD EPYC).", "Together these used 12 vCPU-minutes.", "Of these, the runs added for a study of the band edges with spin–orbit coupling (methods run: r²SCAN+SOC) used 4.5 vCPU-minutes.", "A calculation may also rest on runs that weren't added for it."]}}